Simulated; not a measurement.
{"formula": "SrLa2WO7", "space_group": "P2_1/c", "property": "electronic permittivity and Born charges", "method": {"name": "HSE06 perturbation theory, with the ions held, on the structure from r²SCAN", "program": "dft", "known_error": "In our tests of HSE06 on 19 crystals without moments, the electronic permittivity was typically 2% from the measured one, and at worst 35% too low."}, "notes": ["The indices and the reflectance, at normal incidence, hold well below the gap and above the vibrations, and the polarisability is by Clausius and Mossotti's relation. A single permittivity is a mean over directions, and the single index and the reflectance follow from the mean electronic permittivity. The principal indices are listed lowest first, and the birefringence is their spread.", "Tensors have x along a and y in the plane of a and b, and a Born tensor is that of the atom at its site's listed position, with a row for each direction of the field. An element's sites are numbered in the structure's order.", "The structure's stability wasn't tested in HSE06.", "The values leave out spin–orbit coupling.", "The remaining notes are on the crystal's structure and ground state.", "In a wide-gap oxide of Ti, V, Nb, Ta, Mo or W, the gap in r²SCAN is typically 0 to 15% below the measured edge of absorption, by our tests."], "structure": {"cell": {"a": 8.849, "b": 5.786, "c": 12.675, "beta": 105.13}, "sites": [["Sr", "4e", 0.011, 0.0142, 0.365], ["La", "4e", 0.2991, 0.515, 0.4173], ["La", "4e", 0.4297, 0.014, 0.6306], ["W", "4e", 0.212, 0.0382, 0.1646], ["O", "4e", 0.0009, 0.5538, 0.3353], ["O", "4e", 0.1809, 0.2441, 0.0359], ["O", "4e", 0.1941, 0.7266, 0.5748], ["O", "4e", 0.2412, 0.1584, 0.7412], ["O", "4e", 0.259, 0.6139, 0.8022], ["O", "4e", 0.4359, 0.0533, 0.178], ["O", "4e", 0.4951, 0.2411, 0.4896]], "relaxed_in": "r²SCAN", "starting_structure": "a calculated one from the Materials Project"}, "values": {"electronic_permittivity": 4.19, "refractive_index": 2.05, "principal_refractive_indices": [2.036, 2.038, 2.07], "birefringence": 0.033, "reflectance_below_the_gap": 0.118, "electronic_polarisability_Å3_per_formula_unit": 19.3, "electronic_permittivity_tensor": [[4.22, 0, -0.07], [0, 4.15, 0], [-0.07, 0, 4.21]], "born_charges_e": [{"site": "Sr", "mean": 2.68, "tensor": [[2.76, 0.18, -0.2], [0.12, 2.77, 0.22], [0.04, 0.22, 2.51]]}, {"site": "La1", "mean": 4.44, "tensor": [[4.54, 0.01, 0.24], [0.1, 3.78, 0.11], [0.06, -0.34, 4.99]]}, {"site": "La2", "mean": 4.03, "tensor": [[3.66, -0.5, -0.12], [-0.4, 4.45, 0.16], [-0.43, 0.24, 3.99]]}, {"site": "W", "mean": 6.94, "tensor": [[7.22, -0.06, -0.34], [0.1, 6.82, 0], [0.05, 0.09, 6.78]]}, {"site": "O1", "mean": -2.59, "tensor": [[-4.62, -0.1, 0], [0.12, -1.54, -0.03], [-0.22, -0.02, -1.61]]}, {"site": "O2", "mean": -2.56, "tensor": [[-1.9, 0.01, 0.17], [-0.03, -2.5, 0.59], [0.24, 0.78, -3.3]]}, {"site": "O3", "mean": -2.45, "tensor": [[-1.73, -0.16, 0.2], [-0.24, -3.29, 0.92], [0.28, 0.95, -2.32]]}, {"site": "O4", "mean": -2.72, "tensor": [[-1.97, -0.04, 0.19], [0.02, -3.34, 1.15], [0.1, 1.11, -2.84]]}, {"site": "O5", "mean": -2.51, "tensor": [[-1.87, 0.08, 0.07], [0.07, -2.31, -1.48], [-0.04, -1.21, -3.36]]}, {"site": "O6", "mean": -2.55, "tensor": [[-3.64, -0.18, -0.43], [0, -1.9, 0.29], [-0.29, 0.22, -2.1]]}, {"site": "O7", "mean": -2.72, "tensor": [[-2.46, 0.18, 0.22], [0.14, -2.94, -0.17], [0.2, -0.13, -2.75]]}]}, "ground_state": {"method": "r²SCAN", "program": "dft", "energy_above_hull_meV_per_atom": 0, "magnetic_order": "none"}, "run_times": {"this_property": ["HSE06 single point (44 atoms, 9 k-points): 36 s on 16 vCPUs (AMD EPYC).", "HSE06 DFPT permittivity and Born charges with their ground state (44 atoms, 9 k-points, further k-points of its own for the field's response): 2.3 min on 32 vCPUs (AMD EPYC).", "Together these used 84 vCPU-minutes."]}}